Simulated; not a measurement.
{"formula": "Ag2BeSnSe4", "space_group": "I-4", "property": "point defect", "of": {"defect": "F on Se's site"}, "method": {"name": "r²SCAN+rVV10 supercell at one k-point, searched from several starting structures in PBEsol, corrected for its size, and set against HSE06's band edges", "program": "VASP 6.6.1, with our DFT code for the band edges and the permittivity, and pydefect 0.10.1 for the correction", "known_error": "Twenty donors' levels were 0.15 eV from measured ones on average, but the seven deeper than 0.1 eV were 0.4 off and the worst 1.4; formation energies were 0.5 eV off for Schottky and Frenkel pairs, nearly all in halides, and a like calculation of neutral oxygen vacancies was 0.8 eV off."}, "notes": ["Charges from +1 to −1 were calculated, in a supercell of 48 atoms whose images lie 10.9 Å apart. There, at one mean-value k-point, away from Γ, VASP relaxed eight defect structures with PBEsol, and then, with r²SCAN+rVV10, the best at each charge that the defect held. A relaxation stops, often at its first step in the second functional, once it is predicted to gain under 4 meV more in the first or 8 meV in the second, and that gain is counted. One that runs out of steps may have up to 50 meV left. The size correction (after Kumagai and Oba) uses a static permittivity of 10.9 to 11.1 by axis.", "F₂ is taken as no richer than at 1000 K and 1 bar, and all else is at 0 K.", "The remaining notes are on the crystal's structure and ground state.", "r²SCAN+rVV10 puts Cu's and Ag's filled d levels too high, so such a compound's gap is typically 0.6 to 1.1 eV too narrow, and can close."], "caution": "Some of these results are doubtful; see the notes after them.", "values": {"host_band_gap_eV": 1.43, "stable_charges": [1, 0, -1], "transition_levels": [{"charges": "+1/0", "above_valence_band_eV": 0.51, "below_conduction_band_eV": 0.92}, {"charges": "0/-1", "above_valence_band_eV": 0.56, "below_conduction_band_eV": 0.87}], "formation_energy_with_fermi_level_at_valence_band_top_eV": {"+1": 1.56, "0": 2.07, "-1": 2.63}, "formation_energy_with_fermi_level_in_mid_gap_eV": 1.92, "growth_for_these_energies": {"favours_the_defect": "most", "chemical_potentials_from_elements_at_0_K_eV": {"F": -4.44, "Se": -0.19}, "in_equilibrium_with": ["the phases into which the crystal would decompose, in its place", "solid BeSe from the Materials Project", "solid Ag₈SnSe₆ from the Materials Project", "solid BeF₂ from the Materials Project", "solid AgSnSe₂ from the Materials Project"]}, "unpaired_electrons": {"+1": 0, "0": 1, "-1": 0}}, "structure": {"cell": {"a": 5.965, "c": 10.844}, "sites": [["Ag", "2a", 0, 0, 0], ["Ag", "2c", 0, 0.5, 0.25], ["Be", "2b", 0, 0, 0.5], ["Sn", "2d", 0, 0.5, 0.75], ["Se", "8g", 0.2159, 0.227, 0.6127]], "relaxed_in": "r²SCAN+rVV10", "starting_structure": "a calculated one from the Alexandria database"}, "ground_state": {"method": "r²SCAN+rVV10", "program": "our DFT code", "energy_above_hull_meV_per_atom": 15, "magnetic_order": "none"}, "notes_on_the_results": {"notes": ["Aligned by the mean electrostatic potential, HSE06's valence-band top lies 0.36 eV below r²SCAN+rVV10's, and its conduction-band bottom 0.22 eV above r²SCAN+rVV10's, whose gap is 0.85 eV with the supercell's settings. These values leave out spin–orbit coupling, which narrows the ground state's gap by 0.04 eV. Unless it is said below, a deep level stays put while those edges move, so its depth changes by that edge's shift.", "At a charge of +1, it has 1 Be at 1.53 Å and 1 Sn at 2.33 Å, where Se had 1 Be at 2.23 Å, 1 Sn at 2.56 Å and 2 Ag at 2.64 Å (of which 2 Ag are now 3.78 to 3.81 Å away), and lies 0.8 Å off the site. At a charge of 0, with one unpaired electron and 56% of the atoms' spin on one Sn and two Se, it has 1 Be at 1.47 Å and 1 Sn at 2.65 Å, where Se had 1 Be at 2.23 Å, 1 Sn at 2.56 Å and 2 Ag at 2.64 Å (of which 2 Ag are now 3.31 to 3.33 Å away), and lies 0.7 Å off the site. At a charge of −1, it has 1 Be at 1.46 Å and 1 Ag at 2.68 Å, where Se had 1 Be at 2.23 Å, 1 Sn at 2.56 Å and 2 Ag at 2.64 Å (of which 1 Ag is now 3.15 Å away and 1 Sn is now 2.94 Å away), and lies 1.0 Å off the site.", "These energies put the crystal 15 meV per atom above its competing phases of other formulas, which is within the functional's error, so it is taken as level with them, which narrows the chemical potentials' range or fixes them.", "The following capture's numbers are only for information, and aren't settled, since its level may in truth be shallow. At a charge of 0 the defect can capture an electron from the conduction-band bottom, which frees 0.87 eV. The atoms then move, by 13.7 amu^½ Å in mass-weighted distance, and give 0.64 eV to phonons, so the emission peaks at 0.23 eV. Of that relaxation, 0.08 eV is the correction for the cell's size, mostly for the ions' polarisation beyond it. The motion and its forces are only those within the cell. By the forces that set off that motion, the phonons' mean energy is 24 meV, and so the Huang–Rhys factor is 27. That makes the band 0.29 eV wide at half its height in the cold, and 0.44 eV at 300 K. The two states' parabolas cross 0.02 eV up, which is the classical barrier to capture without light. Any error in HSE06's gap passes into these energies.", "The depth of the level (0/−1) is nearly all the valence-band top's move to HSE06's and the size correction, so it may in truth be shallow. The charge 0 is stable by only 0.03 eV, which is within this method's error, so it may not be stable at all. Only the nearest neighbours are listed, so longer bonds may be left out."]}, "run_times": {"this_property": ["Our DFT code, r²SCAN single point, 2 runs (8 atoms): 10 s (4×4×4 k-mesh) and 19 s (200 k-points) on 4 vCPUs (AMD EPYC).", "Our DFT code, r²SCAN single point with band energies, 3 runs (8 atoms): from 12 s (5×5×5 k-mesh, bands at 4 k-points) to 32 s (128 k-points, bands at 97 k-points) on 4 vCPUs (AMD EPYC), summing to 59 s.", "Our DFT code, HSE06 single point with band energies (8 atoms, 75 k-points, bands at 2 k-points): 68 s on 16 vCPUs (AMD EPYC).", "Our DFT code, r²SCAN DFPT Γ-point phonons, permittivity and Born charges with their ground state (8 atoms, 128 k-points, 9×9×9 k-mesh for the density and further k-points of its own for the field's response): 1.9 min on 16 vCPUs (AMD EPYC).", "pydefect, finite-size charge corrections, 12 runs: 1 to 3 s each on 4 vCPUs (AMD EPYC), summing to 26 s.", "Its runs, timed or not, include those on the perfect crystal, and any on an element, but not those behind its hull of competing phases."]}}